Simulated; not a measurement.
{"formula": "Fr3V3O8", "space_group": "P-3m1", "property": "refractive index and optical absorption", "method": {"name": "r²SCAN+U by independent particles, moved to HSE06's gap, without excitons, local fields, phonons or spin–orbit coupling", "program": "dft", "known_error": "We have no test on magnets, and in our tests on 54 other crystals with direct gaps over 1.2 eV, it missed the refractive index measured below the gap by 3% on average."}, "notes": ["In a magnet one shift for all transitions is crude, and those within an ion's own shell, which colour many such crystals, are missing.", "The onsets share the error of HSE06's gap. In our tests on seven magnetic oxides of Ti or V, HSE06's gap was 0.9 to 2.2 eV wider than the measured one.", "The remaining notes are on the crystal's structure and ground state.", "Nearly all the compounds of Fr from which the hull is built are copies of like elements' compounds, so a missing competing phase is likelier than usual.", "In our tests on oxides, the gap in r²SCAN with a U missed measured ones by 0.5 eV on average, and was about as often too wide as too narrow.", "r²SCAN+U can choose the wrong magnetic order, or give one to a crystal that really has none."], "caution": "Some of these results are doubtful; see the notes after them.", "values": {"refractive_index_at_long_wavelengths": 2.01, "electronic_permittivity": 4.04, "refractive_index_at_589_nm": 2.08, "refractive_index_at_589_nm_by_polarisation": {"across c": 2.11, "along c": 2.03}, "birefringence_at_long_wavelengths": 0.057, "birefringence_at_589_nm": 0.081, "abbe_number": null, "onset_of_direct_absorption_at_1_per_μm_eV": 3.43, "onset_above_band_gap_eV": 0.84, "onset_of_direct_absorption_at_10_per_μm_eV": 3.55, "direct_absorption_at_589_nm_per_μm": 0, "efficiency_of_an_ideal_solar_cell_0.5_μm_thick_by_direct_absorption_percent": 3.9}, "structure": {"cell": {"a": 5.832, "c": 8.56}, "sites": [["Fr", "1a", 0, 0, 0], ["Fr", "2d", "1/3", "2/3", 0.2444], ["V", "1b", 0, 0, 0.5], ["V", "2d", "1/3", "2/3", 0.6893], ["O", "2d", "1/3", "2/3", 0.885], ["O", "6i", 0.169, 0.831, 0.6299]], "relaxed_in": "r²SCAN+U (U = 1 eV on V)", "starting_structure": "a guess, made by putting other elements into another crystal's structure, with its cell estimated from like compounds, by learned potentials and a fit to DFT's volumes"}, "ground_state": {"method": "r²SCAN+U", "program": "dft", "energy_above_hull_meV_per_atom": 45, "magnetic_order": "antiferromagnetic"}, "notes_on_the_results": {"notes": ["Every transition is moved up by 1.23 eV, which makes the least direct gap 2.65 eV, as in HSE06. The band gap in HSE06 is 2.59 eV, and without phonons nothing is absorbed between the two.", "The transition across r²SCAN+U's least direct gap is forbidden or nearly so: its Kane energy 2|p|²/m is under 0.01 eV. The first transition at that point whose mean Kane energy is 1 eV or more lies 2.87 eV higher.", "Direct absorption that is under 1 per μm, but can still matter in a thick piece, begins at the least direct gap of 2.65 eV.", "Some polarisation reaches 1 per μm at 2.68 eV, but from 2.99 to 3.30 eV none does, and only at 3.55 eV do they all. By axis, it is first reached at 2.77 eV across c and 3.53 eV along c. In between, the strongest absorption falls back to 0.00 per μm, at 3.18 eV.", "Up to 10 eV, the mean ε₂, smoothed by 0.1 eV, has peaks of 1.7 at 3.8 eV, 1.3 at 4.4 eV, 4.7 at 5.6 eV and 5.7 at 9.0 eV.", "The mean index rises by 0.0667 from 656 to 486 nm, for an Abbe number of 16.2, which doesn't count, since the crystal absorbs at or near those wavelengths.", "Sunlight (AM1.5G) offers 5.1 mA/cm² above the band gap of 2.59 eV, of which a film 500 nm thick on a mirror, with no reflection at its front, absorbs 1.9 by direct transitions. With only the radiative loss of a perfect absorber with that gap, a film's efficiency would be 3.9%.", "The order of its spins splits polarisations that the given structure makes alike, so the spread of the onsets is unsure, and the birefringence may owe something to that order.", "A weaker band lies below the main absorption, and the onset at 1 per μm may be either's."]}, "run_times": {"this_property": ["HSE06 single point with band energies (28 atoms, 9 k-points, bands at 3 k-points, spin-polarised): 59 s on 32 vCPUs (Intel Xeon).", "r²SCAN+U single point with independent-particle optics, 2 runs (28 atoms, 144 k-points, spin-polarised): 2.1 min (1 k-point for the optics, 68 empty bands) and 74 min (130 empty bands, k·p interpolation between the k-points) on 16 vCPUs (Intel Xeon).", "Together these used 21 vCPU-hours."]}}